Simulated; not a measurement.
{"formula": "Ba2MgSi2O7", "space_group": "P-42_1m", "property": "surface energy and band edges", "of": {"face": "(1 0 0)", "termination": "half a plane of MgO, with O at 0.64 Å beneath it as cut"}, "method": {"name": "r²SCAN on a slab", "program": "dft"}, "notes": ["The cut leaves half of one plane on each side, and a face that ends in a whole plane can have very different values.", "The cut breaks 11.2 Ba–O (2.78 to 2.93 Å), 4.5 Mg–O (1.97 Å) and 2.2 Si–O (1.67 Å) bonds per nm², for the two new faces together.", "The slab is bare and stoichiometric. A learned potential (PET-OMat) chose its cut and starting positions, from which r²SCAN relaxed it.", "The remaining notes are on the crystal's structure and ground state.", "The gap in r²SCAN is typically 20 to 30% too narrow, by our tests."], "caution": "Some of these results are doubtful; see the notes after them.", "values": {"surface_energy_J_per_m2": null, "ionisation_energy_eV": null, "electron_affinity_eV": null}, "structure": {"cell": {"a": 8.214, "c": 5.424}, "sites": [["Ba", "4e", 0.1648, 0.6648, 0.4899], ["Mg", "2a", 0, 0, 0], ["Si", "4e", 0.3629, 0.8629, 0.0448], ["O", "2c", 0, 0.5, 0.8616], ["O", "4e", 0.3593, 0.8593, 0.7487], ["O", "8f", 0.0778, 0.1944, 0.8226]], "relaxed_in": "r²SCAN", "starting_structure": "a calculated one from the Materials Project", "slab": {"atoms": 96, "thickness_A": 16.4, "surface_cell": {"a": 8.21, "b": 10.85, "gamma": 90.0}}}, "ground_state": {"method": "r²SCAN", "program": "dft", "energy_above_hull_meV_per_atom": 0, "magnetic_order": "none"}, "notes_on_the_results": {"notes": ["More than 3.5 Å below the face, neighbouring atoms move 0.5 Å against each other as the slab relaxes, so it may no longer be a piece of this crystal. So its figures are unreliable, and none is given as a value."], "on_the_method": {"known_error": "None applies, since it gives no value."}}, "run_times": {"this_property": ["The learned potential PET-OMat, first guess at the structure, which DFT may not use (24 atoms): 14 s on 4 vCPUs (AMD EPYC).", "The learned potential PET-OMat, screening and relaxations of candidate slabs, 3 runs (at most 128 atoms): from 2.6 min (1 face) to 13 min (12 faces) on 16 vCPUs, summing to 19 min.", "r²SCAN relaxation in a fixed cell, 7 runs (cell with vacuum): from 19 s (72 atoms, 4 k-points, 3 steps) to 1.8 min (96 atoms, 4 k-points, 13 steps) on 16 vCPUs (AMD EPYC), summing to 6.4 min.", "r²SCAN single point, 7 runs (cell with vacuum): from 14 s (48 atoms, 6 k-points) to 77 s (120 atoms, 9 k-points) on 16 vCPUs (AMD EPYC), summing to 4.5 min.", "r²SCAN single point, 6 runs: from 17 s (24 atoms, 45 k-points) to 44 s (48 atoms, 4 k-points, cell with vacuum) on 4 vCPUs (AMD EPYC), summing to 2.8 min.", "r²SCAN single point with band energies, 3 runs (cell with vacuum): from 42 s (72 atoms, 9 k-points, bands at 10 k-points) to 3.3 min (120 atoms, 9 k-points, bands at 14 k-points) on 16 vCPUs (AMD EPYC), summing to 6.2 min.", "r²SCAN single point with band energies, 2 runs (24 atoms, bands at 1 k-point): 10 s (16 k-points) and 17 s (36 k-points) on 4 vCPUs (AMD EPYC).", "HSE06 single point with band energies (24 atoms, 16 k-points, bands at 1 k-point): 37 s on 16 vCPUs (AMD EPYC).", "HSE06 single point, 2 runs (48 atoms, cell with vacuum): 9.2 min (4 k-points) and 9.8 min (6 k-points) on 16 vCPUs (AMD EPYC).", "Together these used 15 vCPU-hours.", "These runs were for 4 cuts of its faces together."]}}